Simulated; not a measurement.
{"formula": "CaCrRhP2", "space_group": "I-4m2", "property": "Bader charges", "method": {"name": "r²SCAN, with Bader's analysis of the density", "program": "our DFT code", "known_error": "In our tests on over 100 crystals, our DFT code's and VASP's mean charges of an element differed by 0.01 e in the median, and by about 0.3 e at most, in perchlorates, where our DFT code's match a calculation with all the electrons."}, "notes": ["A Bader charge is not an oxidation state: in a salt it's usually smaller, and in an alloy it also counts how the atoms share the space.", "Our own script averages the atoms' charges, and gives any maximum of the density on a bond between two like atoms of a non-metal or metalloid to those atoms.", "Electrons between the atoms, as in an electride, count as an atom's unless the density has a maximum there.", "The remaining notes are on the crystal's structure and ground state.", "r²SCAN puts the magnetic metals Cr, Fe and Co too low in energy beside many of their compounds, so one that has been made can seem unstable, most of all where that element is among its competing phases.", "r²SCAN can give a metal moments that are too large, or that the real one lacks, and can choose the wrong order."], "caution": "The crystal's structure or ground state is in some doubt; see the notes after the results.", "values": {"mean_charges_e": {"Ca": 1.39, "Cr": 0.83, "Rh": -0.54, "P": -0.84}, "mean_basin_volumes_Å3": {"Ca": 12.5, "Cr": 11.4, "Rh": 18.1, "P": 18.7}}, "structure": {"cell": {"a": 4.008, "c": 9.901}, "sites": [["Ca", "2a", 0, 0, 0], ["Cr", "2c", 0, 0.5, 0.25], ["Rh", "2d", 0, 0.5, 0.75], ["P", "4e", 0, 0, 0.3795]], "relaxed_in": "r²SCAN", "starting_structure": "a calculated one from the Alexandria database"}, "ground_state": {"method": "r²SCAN", "program": "our DFT code", "energy_above_hull_meV_per_atom": 2, "magnetic_order": "antiferromagnetic"}, "notes_on_the_results": {"notes": ["The remaining notes are on the crystal's structure and ground state.", "A non-collinear magnetic order, of which none was calculated, is likely to be lower.", "In its magnetic order, a distortion strains the crystal by up to 0.3%, which is averaged out in the structure that is given."]}, "run_times": {"this_property": ["Our DFT code, r²SCAN single point with Bader charges (10 atoms, 1,152 k-points, spin-polarised): 72 s on 16 vCPUs (AMD EPYC)."]}}